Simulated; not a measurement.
{"formula": "SrMgBiH", "space_group": "P4/nmm", "property": "refractive index and optical absorption", "method": {"name": "r²SCAN by independent particles, moved to HSE06's gap, without excitons, local fields, phonons or spin–orbit coupling", "program": "dft", "known_error": "In our test on PbTe, whose gap spin–orbit coupling nearly closes, this method falsely made it a solar cell of 28% efficiency."}, "notes": ["If p, d or f levels of Bi form a band edge, spin–orbit coupling mixes them, which can brighten a weak or forbidden transition, though not one that parity forbids, and can shrink the spread between polarisations.", "The onsets share the error of HSE06's gap. In our tests on 56 compounds of Tl, Pb or Bi, HSE06 without spin–orbit coupling missed the measured gap by 0.5 eV on average, and was usually too wide.", "The remaining notes are on the crystal's structure and ground state.", "Without spin–orbit coupling, the gap in r²SCAN of a compound of Pb, Bi or Po can be far wider than the real one, as it is in PbTe and Bi₂Te₃.", "With spin–orbit coupling a gap in r²SCAN is usually too narrow, so it needn't be nearer the real one than the gap without."], "caution": "Some of these results are doubtful; see the notes after them.", "values": {"refractive_index_at_long_wavelengths": 3.05, "electronic_permittivity": 9.3, "refractive_index_at_589_nm": 3.72, "refractive_index_at_589_nm_by_polarisation": {"across c": 3.67, "along c": 3.84}, "birefringence_at_long_wavelengths": 0.099, "birefringence_at_589_nm": 0.17, "abbe_number": null, "onset_of_direct_absorption_at_1_per_μm_eV": 1.93, "onset_above_band_gap_eV": 1.02, "onset_of_direct_absorption_at_10_per_μm_eV": 2.61, "direct_absorption_at_589_nm_per_μm": 2.1, "efficiency_of_an_ideal_solar_cell_0.5_μm_thick_by_direct_absorption_percent": 11.3}, "structure": {"origin_choice": 2, "cell": {"a": 4.566, "c": 9.28}, "sites": [["Sr", "2c", 0.25, 0.25, 0.3761], ["Mg", "2a", 0.75, 0.25, 0], ["Bi", "2c", 0.25, 0.25, 0.8011], ["H", "2b", 0.75, 0.25, 0.5]], "relaxed_in": "r²SCAN", "starting_structure": "a calculated one from the Alexandria database"}, "ground_state": {"method": "r²SCAN", "program": "dft", "energy_above_hull_meV_per_atom": 0, "magnetic_order": "none"}, "notes_on_the_results": {"notes": ["Spin–orbit coupling takes much of HSE06's least direct gap, so this spectrum, which lacks it, may be far from the real one.", "Every transition is moved up by 0.09 eV, which makes the least direct gap 1.45 eV, as in HSE06. The band gap in HSE06 is 0.90 eV, and without phonons nothing is absorbed between the two.", "The transition across r²SCAN's least direct gap, at Γ, is forbidden or nearly so: its Kane energy 2|p|²/m is under 0.01 eV. The first transition at that point whose mean Kane energy is 1 eV or more lies 1.05 eV higher.", "Direct absorption that is under 1 per μm, but can still matter in a thick piece, begins at the least direct gap of 1.45 eV.", "Some polarisation reaches 1 per μm at 1.56 eV, and at 2.22 eV all of them do, a spread of 0.66 eV. By axis, it is first reached at 2.22 eV across c and 1.56 eV along c.", "Up to 8 eV, the mean ε₂, smoothed by 0.1 eV, has a peak of 24 at 3.4 eV.", "Light of 589 nm lies above the direct gap, so the index there is the real part of a complex one, which we haven't tested and which can change fast with the wavelength. The mean index rises by 0.7995 from 656 to 486 nm, for an Abbe number of 3.4, which doesn't count, since the crystal absorbs at or near those wavelengths.", "Sunlight (AM1.5G) offers 52.1 mA/cm² above the band gap of 0.90 eV, of which a film 500 nm thick on a mirror, with no reflection at its front, absorbs 20.8 by direct transitions. With only the radiative loss of a perfect absorber with that gap, a film's efficiency would be 11.3%. With so indirect a gap a real film also absorbs with a phonon's help, as silicon does, and could be far more efficient.", "Spin–orbit coupling, which is left out, narrows the least direct gap by 0.59 eV, and may move the onsets by as much. The absorption at 589 nm could then be much stronger. A solar cell's efficiency could be far from this one."]}, "run_times": {"this_property": ["HSE06 single point (8 atoms, 72 k-points): 16 s on 16 vCPUs (Intel Xeon).", "r²SCAN single point with independent-particle optics (8 atoms, 192 k-points, 48-point k-mesh for the optics, 83 bands, k·p interpolation between the k-points): 32 s on 4 vCPUs (Intel Xeon).", "r²SCAN single point with independent-particle optics (8 atoms, 192 k-points, 1 k-point for the optics, 23 empty bands): 11 s on 4 vCPUs (Intel Xeon).", "Together these used 7.1 vCPU-minutes."]}}